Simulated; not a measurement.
{"formula": "Nb2Pd2Pt", "space_group": "Immm", "property": "orbital make-up of the electronic states", "method": {"name": "r²SCAN, with Löwdin's projections of the states", "program": "our DFT code", "known_error": "In our tests on 61 crystals, our DFT code and VASP agreed within 0.05 eV on a centre and 1 point on a share nine times in ten, but another choice of orbitals often changes a share by 10 to 60% of itself, and typically moves a centre by 0.1 eV, or by 0.3 for an early metal's d and 0.7 for a metal's p."}, "notes": ["Our DFT code projects the states on free atoms' orbitals, made orthogonal by Löwdin's method, and our own script averages over energy, so counts and shares are approximate.", "A shell's centre is the mean energy of the middle 80% of its filled states, over all its element's atoms, and its marks are the means around their 10% and 90% points. Its count includes its share of the bonds, so a formally empty shell has one too.", "Energies are from the Fermi level, and states are counted down to −12 eV, or −17 for Nb 4d. A shell may have gaps between its marks, so its centre is a mean and needn't be a level. Weight in a distant band can pull a mark far out, and the centre too.", "Densities of states are of both spins, and are converged to about 5%, except beside narrow peaks and in dips. Those at the Fermi level are averaged over about 0.1 eV, so beside a steep edge they take in its tail.", "The rest of the states lies in shells that aren't named, such as most elements' outer s, or in no orbital, as between the atoms. Most metals' empty p shells aren't projected on, so their neighbours' counts and shares take in part of that weight.", "These states are calculated without spin–orbit coupling, which would split Pt 5d."], "structure": {"cell": {"a": 2.784, "b": 4.005, "c": 14.217}, "sites": [["Nb", "4i", 0, 0, 0.3949], ["Pd", "4i", 0, 0, 0.2007], ["Pt", "2a", 0, 0, 0]], "relaxed_in": "r²SCAN", "starting_structure": "a calculated one from the Alexandria database"}, "values": {"filled_shells": {"Nb 4d": {"electrons_per_atom": 4.2, "centre_eV": -2.58, "lower_mark_eV": -5.5, "upper_mark_eV": -0.4}, "Pd 4d": {"electrons_per_atom": 9.2, "centre_eV": -3.53, "lower_mark_eV": -5.3, "upper_mark_eV": -1.6}, "Pt 5d": {"electrons_per_atom": 8.8, "centre_eV": -4.06, "lower_mark_eV": -5.6, "upper_mark_eV": -1.9}}, "states_at_the_fermi_level_per_eV_per_atom": 0.66, "mean_states_per_eV_per_atom_in_ranges_from_the_fermi_level": {"−1.5 to 0 eV": 0.77, "−0.3 to 0 eV": 0.74, "0 to 0.3 eV": 0.6, "0 to 1.5 eV": 0.68}, "shares_at_the_fermi_level_percent": {"Nb 4d": 61, "Pd 4d": 16, "Pt 5d": 9, "the rest": 14}, "states_at_the_fermi_level_per_eV_per_atom_of_its_element": {"Nb 4d": 1.0, "Pd 4d": 0.27, "Pt 5d": 0.3}}, "ground_state": {"method": "r²SCAN", "program": "our DFT code", "energy_above_hull_meV_per_atom": 30, "magnetic_order": "none"}, "notes_on_the_results": {"notes": ["Within 1.5 eV of the Fermi level the density of states, per eV and atom and averaged over about 0.1 eV, is highest (0.87) at −1.15 eV. Within 1.5 eV of the Fermi level it is lowest (0.55) at +0.40 eV."]}, "run_times": {"this_property": ["Our DFT code, r²SCAN single point with density of states (5 atoms, 13×13×13 k-mesh, 24×24×24 k-mesh for the density of states): 39 s on 16 vCPUs (AMD EPYC)."]}}